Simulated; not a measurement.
{"step": "ScCpCl* → Sc(Cp)* + Cl*", "abbreviations": {"Cp": "cyclopentadienyl, C5H5"}, "face": "ScSi(010)", "about": "Part of a network of reactions for the thermal atomic layer deposition of ScSi on itself. The slab was cut from the crystal at rev-vdW-DF2's lattice (a = 3.975, b = 9.870, c = 3.658 Å), and is 7.6 Å thick, with its lowest 50% of atoms held and Sc and Si outermost. In rev-vdW-DF2 it had the lowest surface energy of 26 endings of 9 low-index faces that aren't polar, each in its smallest cell, at chemical potentials midway between those of the film's equilibria with its two neighbouring solids. In rev-vdW-DF2's tests of this slab with Cl, CO and an adatom, a finer k-mesh than the energies' moved an energy of adsorption by up to 0.01 eV (0.6%), a wider cell (where the site was the same) by 0.007 eV (0.3%), and more held layers by 0.02 eV (1.1%), where the percentages are of those energies' mean size. Its low work function can bring the program's warning of density in the vacuum, but 7.5 Å more vacuum moved the energies of HN(CH₃)₂, CH₃ and Br by at most 0.001 eV (0.1% of their binding).", "method": "Plane-wave PAW DFT in our DFT code. rev-vdW-DF2 made the structures and vibrations, from starts that learned potentials proposed, and r²SCAN+rVV10, optB88-vdW and RPBE are single points on those structures. optB88-vdW is close kin to rev-vdW-DF2, so their agreement shows little, and RPBE has no dispersion, so it binds large fragments too weakly. A star marks what is adsorbed. Each fragment is alone in its cell on a clean face, where a film that grows is crowded and rough. Energies are electronic, with no zero-point energy unless they say so. The slab is Sc32Si32, with its lowest 32 atoms held, in a cell of 1.16 nm² by 25 Å, with a dipole correction. Its k-mesh is 2×2 shifted for structures and 3×3 for energies, which are extrapolated from a Gaussian smearing of 0.2 eV. Each energy had a search for lower electronic states. rev-vdW-DF2's also tested for a magnet, and the other methods have spin only where it found one. Wavenumbers are with the slab held still, so by the reduced mass the stretch of a bond to one of its atoms is too low, by up to about half where that atom is much the lighter. Reactants and products are each at their lowest found, and apart, from runs that aren't among those timed here. Atoms count as bonded within 1.22 times the sum of their covalent radii plus 0.1 Å, and hollows of different stacking aren't told apart.", "search": "The learned potential PET-MAD began 18 scans and 40 guesses with the bonds half made, and refined the lowest, which it also tried at 24 other places. Another learned potential climbed from 32 copies of the lowest tops. DFT tried 3 of the lowest paths, and a lower one may exist. Moves between sites and conformers are taken to be faster than the step. One calculator jumped between all these structures, which is the likely cause of any warning on its trajectory's energy.", "known_errors": ["Against 15 barriers of small molecules on Ru, Rh, Ir and NiAl, derived from measurements (three are those of functionals that match molecular beams, one of them RPBE), the mean absolute error was 0.41 eV (46% of the mean size) in rev-vdW-DF2, 0.50 (55%) in r²SCAN+rVV10, 0.35 (39%) in optB88-vdW and 0.16 (18%) in RPBE. On average rev-vdW-DF2 put the 7 from the gas 0.56 eV (77%) too low, the 5 splittings on the surface 0.29 eV (31%) too low and the 3 recombinations 0.28 eV (22%) too high. In rev-vdW-DF2, 29 differences between them of over 0.2 eV (0.87 on average) were 58% off, and 86% had the right sign. So rev-vdW-DF2 missed our pass mark (0.2 eV and 25%, with differences under 50% off and 85% right in sign). RPBE met it. Trends between faces are barely tested. No measured case had a halogen, a precursor or a large ligand, or was on Mo or a silicide.", "In all 26 whole reactions that were checked against tabulated enthalpies (of metal halides, carbonyls and RuO₄), all four methods put the way from the gaseous precursor to the film too far uphill, by a mean 1.6 to 1.9 eV a molecule (47% to 57% of the mean size). Their spread doesn't show this error, and how it's shared among the steps is unknown.", "A random 162 steps were searched again on PET-MAD alone, about three times as hard and from another seed. In rev-vdW-DF2 its top was over 0.1 eV lower (about 14% of a typical barrier) in 24, and that much higher in 11. Only 10 of the lower ones were converged saddles that lead to the products, and those were at most 0.5 eV lower.", "As a test of the program alone, VASP made r²SCAN+rVV10 single points on the same structures for 1099 steps of smaller fragments without spin. Its barriers differed from our DFT code's by a mean 0.004 eV (0.6% of their mean size), and by at most 0.03."], "outcome": "The top is a saddle that was converged on DFT's forces, with a negative curvature along its mode. DFT relaxations from its two sides gave the structures before and after it. Those could stop at 0.05 eV/Å, so either may be a shelf and no true minimum.", "top_above_the_reactants_eV": {"rev-vdW-DF2": 0.86, "r²SCAN+rVV10": 0.85, "optB88-vdW": 0.85, "RPBE": 0.63, "range": "0.23 eV, 29% of their mean size (0.01 eV without RPBE)"}, "reaction_energy_eV": {"rev-vdW-DF2": 0.78, "r²SCAN+rVV10": 0.78, "optB88-vdW": 0.78, "RPBE": 0.68, "range": "0.10 eV, 13% of their mean size (0.00 eV without RPBE)", "signs": "agree"}, "rates": {"about": "By transition-state theory, at kT/h over the highest in free energy of the top and the two sides, with no tunnelling, diffusion or count of equivalent paths. Where two fragments meet, a constant is per site, and is to be multiplied by both coverages. The adsorbate's atoms vibrate harmonically on a rigid slab, with imaginary modes and those under 50 cm⁻¹ raised to that, which understates the entropy of what is loosely bound.", "°C": [200, 300, 400], "forward": {"rev-vdW-DF2_zero_point_change_to_the_top_eV": 0.01, "rev-vdW-DF2_prefactor_over_the_top_at_300_°C_per_s": "1.0e+13", "log10_rate_constant_per_s": {"rev-vdW-DF2": [3.7, 5.4, 6.5], "r²SCAN+rVV10": [3.8, 5.4, 6.6], "optB88-vdW": [3.9, 5.5, 6.6], "RPBE": [6.1, 7.4, 8.2], "range": [2.4, 2.0, 1.7], "range_without_RPBE": [0.2, 0.1, 0.1]}}, "backward": {"rev-vdW-DF2_zero_point_change_to_the_top_eV": 0.02, "rev-vdW-DF2_prefactor_over_the_top_at_300_°C_per_s": "6.6e+12", "log10_rate_constant_per_s": {"rev-vdW-DF2": [11.6, 11.9, 12.0], "r²SCAN+rVV10": [11.8, 12.0, 12.1], "optB88-vdW": [11.8, 12.0, 12.1], "RPBE": [13.0, 13.0, 13.0], "range": [1.4, 1.1, 1.0], "range_without_RPBE": [0.2, 0.1, 0.1]}}}, "in_rev-vdW-DF2": {"apart": {"ScCpCl*": "Sc to 4 Sc and 1 Si; C to 1 Sc (×2); H to 1 Sc; Cl to 1 Sc", "Sc(Cp)*": "Sc to 4 Sc and 1 Si; C to 1 Sc (×2); H to 1 Sc (×2)", "Cl*": "Cl to 2 Sc"}, "along_the_path": {"before": {"eV_against_the_top_on_the_structures_mesh": -0.8, "parting_Sc1–Cl12_Å": 2.49, "bonded": "Sc to 4 Sc and 1 Si; C to 1 Sc; Cl to 1 Sc"}, "top": {"eV_against_the_top_on_the_structures_mesh": 0.0, "parting_Sc1–Cl12_Å": 3.87, "bonded": "Sc to 4 Sc and 1 Si; C to 1 Sc; Cl to 2 Sc"}, "after": {"eV_against_the_top_on_the_structures_mesh": 0.0, "parting_Sc1–Cl12_Å": 4.03, "bonded": "Sc to 4 Sc and 1 Si; C to 1 Sc; Cl to 2 Sc"}}, "at_the_top": {"bonds_to_the_slab_Å": {"Sc1–Si(s)": [2.62], "Sc1–Sc(s)": [3.25, 3.37, 3.42, 3.56], "C2–Sc(s)": [2.74], "Cl12–Sc(s)": [2.58, 2.77]}, "own_bonds_Å": {"Sc1–C2": 2.48, "Sc1–C4": 2.47, "C2–C4": 1.43, "Sc1–C6": 2.46, "C4–C6": 1.41, "Sc1–C8": 2.46, "C6–C8": 1.43, "Sc1–C10": 2.49, "C2–C10": 1.43, "C8–C10": 1.41}, "bader_charge_e": -0.46, "bader_charges_e": {"Sc1": 1.1, "C2": -0.27, "C4": -0.15, "C6": -0.16, "C8": -0.16, "C10": -0.16, "Cl12": -0.8}, "work_function_eV": {"clean": 2.93, "with_it": 3.31}, "d_band_centre_of_the_bonded_atoms_when_clean_eV": 1.38, "moment_of_the_cell_μB": 1.97, "largest_move_of_a_slab_atom_Å": 0.24, "wavenumbers_cm-1": "18i 38 55 59 75 94 117 160 196 266 281 336 592 595 741 754 807 810 821 857 926 960 998 1033 1048 1106 1227 1333 1353 1405 1411 2902 3112 3120 3132 3144", "structure_Å": "Sc1 0.00 0.00 2.15; C2 -0.19 -2.38 2.80; H3 -0.15 -3.35 2.26; C4 0.90 -1.84 3.55; H5 1.94 -2.14 3.46; C6 0.37 -0.86 4.43; H7 0.94 -0.25 5.12; C8 -1.04 -0.81 4.23; H9 -1.74 -0.15 4.76; C10 -1.39 -1.75 3.24; H11 -2.39 -1.99 2.89; Cl12 0.68 3.81 2.22; Si(s) -0.22 0.01 -0.46; Sc(s) -0.40 2.73 0.13; Sc(s) 2.47 -0.07 0.03; Sc(s) -2.89 -0.01 0.06; Sc(s) -0.02 -2.65 0.07; Sc(s) 1.91 5.22 0.17"}}, "notes": ["In RPBE the top lies below the reactants or the products, so the barrier is only the rise to the higher of those."], "run_times": ["a search for a fragment's poses with the learned potential PET-MAD (76 atoms): 653 s on 16 vCPUs (Intel Xeon).", "a search for a step's saddles with the learned potential PET-MAD (76 atoms): 566 s on 16 vCPUs (AMD EPYC).", "rev-vdW-DF2 search for a saddle and its ends in our DFT code, with the learned potential PET-MAD choosing the steps, 2 runs (76 atoms): 291 to 1,994 s each on 16 vCPUs (AMD EPYC, Intel Xeon).", "rev-vdW-DF2 relaxation of a slab in our DFT code (64 atoms): 66 s on 16 vCPUs (Intel Xeon).", "rev-vdW-DF2 single point on a slab in our DFT code, with a search for lower electronic states, 3 runs (64 to 76 atoms): 26 to 242 s each on 16 vCPUs (AMD EPYC, Intel Xeon).", "r²SCAN+rVV10 single point on a slab in our DFT code, with a search for lower electronic states, 2 runs (64 to 76 atoms): 99 to 291 s each on 16 vCPUs (AMD EPYC).", "optB88-vdW single point on a slab in our DFT code, with a search for lower electronic states, 2 runs (64 to 76 atoms): 34 to 249 s each on 16 vCPUs (AMD EPYC, Intel Xeon).", "RPBE single point on a slab in our DFT code, with a search for lower electronic states, 2 runs (64 to 76 atoms): 48 to 203 s each on 16 vCPUs (AMD EPYC, Intel Xeon).", "searches for saddles and their ends with a learned potential, and not DFT (76 atoms): 11 s on one shared H100.", "rev-vdW-DF2 force constants of an adsorbate by finite differences in our DFT code, 2 runs (76 atoms): 704 to 952 s each on 16 vCPUs (AMD EPYC)."]}